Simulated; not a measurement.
{"title": "Co-reactant's ligand exchange, on amorphous Ta₂O₅ with 4.7 OH per nm²: first Ta(NtBu)(NEt₂)₃ binds at O–H and loses NEt₂ as HNEt₂; and in this step H₂O replaces the grafted group's NEt₂ with OH, releasing HNEt₂", "sort": "co-reactant's ligand exchange", "process": "Steps of this sort occur in a co-reactant's half-cycle of atomic layer deposition. These molecules and this surface are one of many combinations that were calculated for comparison, and need not be a working process.", "equation": "O–Ta(NtBu)(NEt₂)₂* + H₂O → O–Ta(NtBu)(NEt₂)(OH)* + HNEt₂", "notation": "A star marks what is bound to the surface. The atoms before a grafted atom count the surface's hydrogens that its ligands have taken, and it may be bonded to more. NtBu is tert-butylimido and NEt₂ is diethylamido.", "surface": "amorphous Ta₂O₅ with 4.7 OH per nm², carrying the product of O–H* + Ta(NtBu)(NEt₂)₃ → O–Ta(NtBu)(NEt₂)₂* + HNEt₂. Its Ta atom is bonded to one O of the face's own", "molecules": ["Ta(NtBu)(NEt₂)₃, (tert-butylimido)tris(diethylamido)tantalum (TBTDET)", "H₂O, water", "HNEt₂, diethylamine"], "series": [{"series": "on several surfaces: first Ta(NtBu)(NEt₂)₃ binds at X–H and loses NEt₂ as HNEt₂; and in this step H₂O replaces the grafted group's NEt₂ with OH, releasing HNEt₂", "what_changes": "the surface", "here": "amorphous Ta₂O₅ with 4.7 OH per nm²"}], "method": {"slab": "The slab was cut from a glass that the learned potential PET-MAD-S 1.6 quenched from the melt, and that r²SCAN+rVV10 relaxed to zero stress. Its lower part is held, and carries three split water molecules. That potential placed the water, and annealed the slab, and r²SCAN+rVV10 then chose among several forms. This is one patch of 1.3 nm² of one glass, whose sites differ from each other and from other patches'. For this record DFT relaxed all but the 49 held atoms of the slab's 146 (Ta₂₅C₁₂H₄₀N₃O₆₆), in a periodic cell of 11.13 by 11.42 Å at 92° (1.27 nm²) that is 30 Å high.", "dft": "Plane-wave PAW DFT in our DFT code, with a cutoff of 540 eV (around which the plane waves fade out), the Γ point alone, Gaussian smearing of 0.01 eV and a dipole correction. Each gas is one molecule in a box, at the same cutoff. Structures were converged on r²SCAN+rVV10's own forces, to 0.03 eV/Å unless a doubt says otherwise, by our optimiser, in which a learned potential only chooses the next point. Each energy is then a single point with a search for lower electronic states, magnetic ones included. The values in HSE06-D3(BJ), rev-vdW-DF2, RPBE and ωB97M-V are such single points on r²SCAN+rVV10's structures, and not those methods' own minima or saddles. RPBE has no dispersion term, so can put a state that dispersion binds, as it does a large adsorbed molecule, far too high.", "search": "Paths were searched with the potential PET-MAD (PET-MAD-S 1.6, learned from r²SCAN without spin), with D3(BJ) added. From 4 choices of reacting atoms it relaxed 224 poses with the bonds half made, tried to climb from 36 of them to saddles, and drove the bonds from 20 other starts, and found 44 paths, repeats included. The choices were of these sorts: at the grafted Ta, with the molecule's hydrogen going straight to the NEt₂; at the grafted Ta, with the molecule's proton passed on by an OH bonded to one Ta. A second learned potential made 169 further searches for saddles and relaxed 200 poses of the adsorbed gas. The path that is given began as the second potential's proposal. 6 of the lowest paths were then tried in DFT. The record gives one that runs downhill from the gas if there is one, and otherwise the lowest, preferring those without side reactions. Each saddle has a negative curvature in DFT, and was followed down on both sides. A lower path, or another reaction altogether, may exist. Any barrier between the gas and the path's start wasn't searched for in DFT.", "zero_point_terms": "They are harmonic, from the vibrations of 17 atoms at and around the reacting bonds, with all the others held. Each is for r²SCAN+rVV10's own states, and needn't suit a method whose value is between others. None is given for a value whose free molecule isn't wholly among those atoms.", "warnings": "The optimiser's points go through the program's interface for dynamics, which can warn of a trajectory's energy whenever the search jumps to an unrelated structure. A real change of electronic state at a given structure shows against its single point, and is then listed as a doubt."}, "known_errors": ["This sort of step missed our check against measurements. Against 4 measured apparent activation energies, of silanes with silica's OH and of water with Al–CH₃, with zero-point terms added, r²SCAN+rVV10 was off by 0.27 eV on average (31% of their mean size), and too low in 2. On the same structures the error was 0.26 eV (30%) in HSE06-D3(BJ), 0.28 eV (33%) in rev-vdW-DF2, 0.48 eV (56%) in RPBE. Of 5 differences over 0.3 eV between those cases, r²SCAN+rVV10 had the right sign in 3, and was off by 0.45 eV (55%) on average. One reference was measured in supercritical CO₂, and one is our slope through two measured rates. No barrier of a metal precursor, or on a nitride, was checked. As a rough test of energies, one molecule's ligand exchanges in r²SCAN+rVV10 released this share of a whole cycle's measured heat, which includes the film's condensation: 72% for Al₂O₃.", "In 97 random steps of this kind, searched with one potential, a second search with twice the tries found a path more than 0.1 eV lower, or one with no barrier, in 16, where barriers averaged 0.9 eV. Three slower ones hadn't ended, and neither search can find a mechanism that wasn't among its routes.", "On our structures, mostly of non-metals, VASP's single points repeated 133 of r²SCAN+rVV10's barriers to 0.008 eV on average (1% of their mean size), and 159 reaction energies to 0.012 eV (1%). A finer k-mesh moved such values by under 0.01 eV on average (under 1%), and by 0.17 eV at most.", "Energies are electronic ones, extrapolated to no smearing, with no zero-point, thermal or entropy terms and no spin–orbit coupling. They hold for this slab and coverage, and the slab's size wasn't varied for this case."], "doubts": ["Some of these results are doubtful; see the notes after them."], "reacting_bonds": {"site_and_mechanism": "at the grafted Ta, with the molecule's hydrogen going straight to the NEt₂", "bonds_to_form": ["H148–N134", "Ta102–O147"], "bonds_to_break": ["O147–H148"], "bonds_free_to_break_or_stay": ["Ta102–N134"]}, "outcome": "One saddle was found on the path. The path's largest rise is from the path's end to the products apart.", "values": [{"quantity": "barrier", "definition": "The energy of the saddle less that of the adsorbed complex. The path itself starts 0.09 eV above the latter, and no barrier between those two was calculated.", "eV": {"r²SCAN+rVV10": 0.36, "HSE06-D3(BJ)": 0.39, "rev-vdW-DF2": 0.33, "RPBE": 0.28, "ωB97M-V": 0.42}, "agreement": "The slab's 4 methods with dispersion span 0.09 eV, or 25% of r²SCAN+rVV10's value.", "zero_point_term_to_add_eV": {"r²SCAN+rVV10": -0.12}}, {"quantity": "saddle's energy from the gas", "definition": "The energy of the saddle less that of the reactants apart. It's negative where the saddle lies below the gas's level.", "eV": {"r²SCAN+rVV10": -0.41, "HSE06-D3(BJ)": -0.32, "rev-vdW-DF2": -0.36, "RPBE": -0.11, "ωB97M-V": -0.3}, "agreement": "The slab's 4 methods with dispersion agree on the sign, and span 0.11 eV, or 27% of r²SCAN+rVV10's value. RPBE, without dispersion, has the same sign as r²SCAN+rVV10.", "zero_point_term_to_add_eV": {"r²SCAN+rVV10": 0.0}}, {"quantity": "reverse barrier", "definition": "The energy of the saddle less that of the path's end.", "eV": {"r²SCAN+rVV10": 0.83, "HSE06-D3(BJ)": 0.79, "rev-vdW-DF2": 0.75, "RPBE": 0.65, "ωB97M-V": 0.96}, "agreement": "The slab's 4 methods with dispersion span 0.21 eV, or 25% of r²SCAN+rVV10's value.", "zero_point_term_to_add_eV": {"r²SCAN+rVV10": -0.16}}, {"quantity": "largest rise", "definition": "Each method's own largest rise from one state to a later one, between the reactants and the products, among the states that it calculated. In r²SCAN+rVV10 it's from the path's end to the products apart.", "eV": {"r²SCAN+rVV10": 0.86, "HSE06-D3(BJ)": 0.77, "rev-vdW-DF2": 0.73, "RPBE": 0.28, "ωB97M-V": 0.91}, "agreement": "The slab's 4 methods with dispersion span 0.18 eV, or 21% of r²SCAN+rVV10's value."}, {"quantity": "adsorption energy", "definition": "The energy of the adsorbed complex less that of the reactants apart. It's negative where the gas binds, before it reacts. Only places near the reacting sites were searched.", "eV": {"r²SCAN+rVV10": -0.78, "HSE06-D3(BJ)": -0.71, "rev-vdW-DF2": -0.69, "RPBE": -0.39, "ωB97M-V": -0.72}, "agreement": "The slab's 4 methods with dispersion agree on the sign, and span 0.09 eV, or 12% of r²SCAN+rVV10's value. RPBE, without dispersion, has the same sign as r²SCAN+rVV10.", "zero_point_term_to_add_eV": {"r²SCAN+rVV10": 0.12}}, {"quantity": "reaction energy", "definition": "The energy of the products apart less that of the reactants apart. It's negative where the step releases energy. The surface after was relaxed from this path's end, and may not be in its lowest form.", "eV": {"r²SCAN+rVV10": -0.38, "HSE06-D3(BJ)": -0.34, "rev-vdW-DF2": -0.38, "RPBE": -1.0, "ωB97M-V": -0.35}, "agreement": "The slab's 4 methods with dispersion agree on the sign, and span 0.04 eV, or 11% of r²SCAN+rVV10's value. RPBE, without dispersion, has the same sign as r²SCAN+rVV10."}, {"quantity": "reaction energy before anything leaves", "definition": "The energy of the path's end less that of the reactants apart.", "eV": {"r²SCAN+rVV10": -1.24, "HSE06-D3(BJ)": -1.11, "rev-vdW-DF2": -1.11, "RPBE": -0.76, "ωB97M-V": -1.26}, "agreement": "The slab's 4 methods with dispersion agree on the sign, and span 0.15 eV, or 12% of r²SCAN+rVV10's value. RPBE, without dispersion, has the same sign as r²SCAN+rVV10.", "zero_point_term_to_add_eV": {"r²SCAN+rVV10": 0.16}}, {"quantity": "desorption energy of what leaves", "definition": "The energy of the products apart less that of the path's end. It includes the surface's relaxation afterwards, and no barrier to it was searched for.", "eV": {"r²SCAN+rVV10": 0.86, "HSE06-D3(BJ)": 0.77, "rev-vdW-DF2": 0.73, "RPBE": -0.24, "ωB97M-V": 0.91}, "agreement": "The slab's 4 methods with dispersion agree on the sign, and span 0.18 eV, or 21% of r²SCAN+rVV10's value. RPBE, without dispersion, has the opposite sign to r²SCAN+rVV10."}], "rate_constants": {"about": "log₁₀ of rates in s⁻¹ over one saddle at one site, by harmonic transition-state theory. Each takes its method's energies, and r²SCAN+rVV10's quantum vibrations of the atoms that the zero-point terms cover, with those under 50 cm⁻¹ raised to that. The spread is that of the methods with dispersion. It isn't the whole error, since tunnelling, other paths, anharmonic motion and the other atoms' entropy are left out. None is given where a barrier is too low for the theory, or from a molecule that the method binds by under 3kT. They haven't been checked against measurements, and aren't rates of growth or etching.", "tables": [{"of": "From the gas over the saddle. It's for a free site and an ideal gas at 1 Torr, and holds while adsorbed molecules mostly desorb again. None is given where they would mostly fill the site.", "rates": [{"celsius": 300, "log10_per_second": {"r²SCAN+rVV10": null, "HSE06-D3(BJ)": 4.8, "rev-vdW-DF2": null, "RPBE": 2.9, "ωB97M-V": 4.7}}, {"celsius": 400, "log10_per_second": {"r²SCAN+rVV10": null, "HSE06-D3(BJ)": 4.4, "rev-vdW-DF2": 4.7, "RPBE": 2.8, "ωB97M-V": 4.3}}]}, {"of": "From the adsorbed complex over the saddle. The molecule can desorb instead, so this doesn't rank gases by how readily they react. Another stretch of the step rises by more than this barrier, so the whole step can be slower.", "rates": [{"celsius": 100, "log10_per_second": {"r²SCAN+rVV10": 9.5, "HSE06-D3(BJ)": 9.2, "rev-vdW-DF2": 10.0, "RPBE": 10.6, "ωB97M-V": 8.8}, "spread_in_decades": 1.2}, {"celsius": 200, "log10_per_second": {"r²SCAN+rVV10": 10.3, "HSE06-D3(BJ)": 10.0, "rev-vdW-DF2": 10.6, "RPBE": 11.1, "ωB97M-V": 9.7}, "spread_in_decades": 0.9}, {"celsius": 300, "log10_per_second": {"r²SCAN+rVV10": 10.8, "HSE06-D3(BJ)": 10.5, "rev-vdW-DF2": 11.0, "RPBE": 11.5, "ωB97M-V": 10.3}, "spread_in_decades": 0.7}, {"celsius": 400, "log10_per_second": {"r²SCAN+rVV10": 11.1, "HSE06-D3(BJ)": 10.9, "rev-vdW-DF2": 11.3, "RPBE": 11.7, "ωB97M-V": 10.7}, "spread_in_decades": 0.6}]}, {"of": "Backwards from the path's end over the saddle. The molecule can desorb instead, so this doesn't rank gases by how readily they react.", "rates": [{"celsius": 100, "log10_per_second": {"r²SCAN+rVV10": 3.6, "HSE06-D3(BJ)": 4.1, "rev-vdW-DF2": 4.6, "RPBE": null, "ωB97M-V": 1.8}, "spread_in_decades": 2.8}, {"celsius": 200, "log10_per_second": {"r²SCAN+rVV10": 5.5, "HSE06-D3(BJ)": 5.9, "rev-vdW-DF2": 6.4, "RPBE": null, "ωB97M-V": 4.2}, "spread_in_decades": 2.2}, {"celsius": 300, "log10_per_second": {"r²SCAN+rVV10": 6.8, "HSE06-D3(BJ)": 7.1, "rev-vdW-DF2": 7.5, "RPBE": null, "ωB97M-V": 5.7}, "spread_in_decades": 1.8}, {"celsius": 400, "log10_per_second": {"r²SCAN+rVV10": 7.7, "HSE06-D3(BJ)": 8.0, "rev-vdW-DF2": 8.3, "RPBE": null, "ωB97M-V": 6.7}, "spread_in_decades": 1.6}]}]}, "notes": ["A separate search over sites and conformers found no product of this equation alone that lies more than 0.05 eV below this path's."], "states": {"about": "All of these are r²SCAN+rVV10's, unless a key names another method. An atom's number is its place in the cell, and a bonded neighbour is any atom within about 1.3 times the sum of the covalent radii, which at a saddle can be a mere contact. Energies count from the surface before the step, with any arriving gas far away. An imaginary wavenumber is from DFT's curvature along a direction that the optimiser's model gave, so its size is a lower limit. Stiff vibrations are the harmonic ones above 1300 cm⁻¹, of the atoms around the reacting bonds alone. A slab's gap and edges are those of the whole thin slab at its k-points, surface states and underside included, so they aren't the material's own. Where a molecule has no bound empty level, its LUMO is a state of its box. The dipole is the whole cell's, and is positive where its positive end is on top.", "in_order": [{"state": "the surface before the step", "is": "a minimum", "lengths_Å": {"Ta102–N134": 2.0}, "bonded_neighbours_Å": {"Ta102": "N107 1.79, N119 1.95, N134 2.00, O82 1.97, C120 2.79", "N134": "C133 1.46, C135 1.46, Ta102 2.00"}, "bader_charges_e": {"Ta102": 2.54, "N134": -1.25}, "gap_eV": {"r²SCAN+rVV10": 2.62, "HSE06-D3(BJ)": 3.52}, "band_edges_from_the_vacuum_eV": {"r²SCAN+rVV10": {"highest_filled": -5.08, "lowest_empty": -2.46}, "HSE06-D3(BJ)": {"highest_filled": -5.67, "lowest_empty": -2.15}}, "dipole_e_Å": 0.65}, {"state": "the arriving gas", "is": "a molecule of H₂O", "lengths_Å": {"O147–H148": 0.96}, "stiff_vibrations_per_cm": [1642, 3811, 3913], "bonded_neighbours_Å": {"O147": "H148 0.96, H149 0.96", "H148": "O147 0.96"}, "bader_charges_e": {"O147": -1.13, "H148": 0.57}, "homo_lumo_gap_eV": {"r²SCAN+rVV10": 7.22, "HSE06-D3(BJ)": 7.97}}, {"state": "the adsorbed complex", "is": "a minimum off the path, the lowest that was found with the gas whole, which may lie at another site", "energy_eV": -0.78, "lengths_Å": {"O147–H148": 1.0, "O147–Ta102": 2.26, "H148–O97": 1.63}, "bonded_neighbours_Å": {"O97": "H98 0.96, Ta76 2.06", "Ta102": "N107 1.77, N119 1.98, N134 2.00, O82 2.10, O147 2.26", "O147": "H149 0.97, H148 1.00, Ta102 2.26", "H148": "O147 1.00"}, "bader_charges_e": {"O97": -1.25, "Ta102": 2.59, "O147": -1.27, "H148": 0.66, "sum over the atoms from the gas": 0.0}, "gap_eV": {"r²SCAN+rVV10": 1.49, "HSE06-D3(BJ)": 2.37}, "dipole_e_Å": 0.14}, {"state": "the path's start", "is": "a minimum", "energy_eV": -0.69, "lengths_Å": {"H148–N134": 2.46, "Ta102–O147": 2.31, "O147–H148": 0.96, "Ta102–N134": 2.01}}, {"state": "the saddle", "is": "a saddle", "energy_eV": -0.41, "lengths_Å": {"H148–N134": 1.39, "Ta102–O147": 2.18, "O147–H148": 1.14, "Ta102–N134": 2.17}, "angles_deg": {"O147–H148–N134": 140, "Ta102–N134–H148": 75, "H148–O147–Ta102": 78, "N134–Ta102–O147": 66}, "imaginary_wavenumber_per_cm": 882, "bonded_neighbours_Å": {"Ta102": "N107 1.77, N119 1.97, N134 2.17, O82 2.02, O147 2.18, H148 2.25", "N134": "C135 1.47, C133 1.47, Ta102 2.17", "O147": "H149 0.98, H148 1.14, Ta102 2.18", "H148": "O147 1.14, Ta102 2.25"}, "bader_charges_e": {"Ta102": 2.61, "N134": -1.24, "O147": -1.3, "H148": 0.57}, "gap_eV": {"r²SCAN+rVV10": 2.74, "HSE06-D3(BJ)": 3.69}, "dipole_e_Å": 0.68}, {"state": "the path's end", "is": "a minimum", "energy_eV": -1.24, "lengths_Å": {"H148–N134": 1.02, "Ta102–O147": 1.99, "O147–H148": 2.17, "Ta102–N134": 2.34}, "bonded_neighbours_Å": {"Ta102": "N107 1.79, N119 1.97, N134 2.34, O147 1.99, O82 2.02", "N134": "H148 1.02, C135 1.49, C133 1.49, Ta102 2.34", "O147": "H149 0.96, Ta102 1.99", "H148": "N134 1.02"}, "bader_charges_e": {"Ta102": 2.64, "N134": -1.09, "O147": -1.25, "H148": 0.39}, "gap_eV": {"r²SCAN+rVV10": 3.05, "HSE06-D3(BJ)": 3.97}, "dipole_e_Å": 1.05}, {"state": "the surface after the step", "is": "a minimum", "lengths_Å": {"Ta102–O147": 1.91}, "stiff_vibrations_per_cm": [1305, 1369, 1499, 2938, 3013, 3891], "bonded_neighbours_Å": {"Ta102": "N107 1.78, N119 1.95, O147 1.91, O82 1.96, C120 2.78", "O147": "H149 0.96, Ta102 1.91"}, "bader_charges_e": {"Ta102": 2.62, "O147": -1.22}, "gap_eV": {"r²SCAN+rVV10": 2.96, "HSE06-D3(BJ)": 3.89}, "band_edges_from_the_vacuum_eV": {"r²SCAN+rVV10": {"highest_filled": -5.67, "lowest_empty": -2.71}, "HSE06-D3(BJ)": {"highest_filled": -6.29, "lowest_empty": -2.4}}, "dipole_e_Å": 0.48}, {"state": "the leaving gas", "is": "a molecule of C₄H₁₁N", "lengths_Å": {"H148–N134": 1.02}, "bonded_neighbours_Å": {"N134": "H148 1.02, C135 1.45, C133 1.45", "H148": "N134 1.02"}, "bader_charges_e": {"N134": -1.04, "H148": 0.33}, "homo_lumo_gap_eV": {"r²SCAN+rVV10": 5.15, "HSE06-D3(BJ)": 5.58}}]}, "structures": {"about": "Positions in Å of the reacting groups and the atoms that hold them, with the vacuum along +z. The slab is periodic in its plane, so two bonded atoms may be printed a cell apart. The minima and saddles are r²SCAN+rVV10's.", "the path's start": "O82 8.45 4.11 17.60; Ta102 9.76 3.60 19.11; N107 11.04 2.53 18.55; N119 10.56 5.41 19.01; C132 9.86 0.90 21.88; C133 10.48 2.30 21.86; N134 9.71 3.26 21.09; C135 8.72 3.99 21.86; C136 9.31 5.10 22.72; H137 10.43 0.21 22.51; H138 9.84 0.49 20.87; H139 8.84 0.93 22.28; H140 11.49 2.23 21.44; H141 10.60 2.65 22.89; H142 7.98 4.42 21.18; H143 8.13 3.30 22.50; H144 8.52 5.64 23.26; H145 10.00 4.70 23.47; H146 9.86 5.80 22.10; O147 7.97 2.15 19.31; H148 8.12 1.65 20.12; H149 7.43 1.56 18.71", "the saddle": "O82 8.62 4.09 17.53; Ta102 9.68 3.35 19.09; N107 10.96 2.29 18.50; N119 10.59 5.08 19.36; C132 9.82 0.20 21.05; C133 10.17 1.53 21.70; N134 9.38 2.63 21.12; C135 8.99 3.63 22.11; C136 10.15 4.38 22.76; H137 10.45 -0.60 21.45; H138 9.97 0.25 19.97; H139 8.78 -0.06 21.24; H140 11.25 1.72 21.61; H141 9.95 1.47 22.77; H142 8.32 4.35 21.63; H143 8.39 3.15 22.90; H144 9.79 5.14 23.45; H145 10.79 3.69 23.32; H146 10.76 4.86 21.99; O147 7.76 2.35 19.40; H148 8.27 2.18 20.40; H149 7.31 1.63 18.92", "the path's end": "O82 8.61 4.18 17.58; Ta102 9.87 4.07 19.14; N107 11.15 2.97 18.55; N119 10.49 5.93 18.99; C132 9.92 1.51 21.72; C133 10.93 2.62 21.90; N134 10.46 3.94 21.40; C135 11.33 5.03 21.93; C136 12.77 4.90 21.47; H137 10.33 0.59 22.15; H138 9.70 1.33 20.67; H139 8.98 1.73 22.22; H140 11.85 2.39 21.36; H141 11.18 2.73 22.96; H142 10.91 5.97 21.59; H143 11.29 5.01 23.03; H144 13.32 5.80 21.75; H145 13.27 4.05 21.92; H146 12.81 4.80 20.38; O147 8.25 3.47 20.14; H148 9.52 4.08 21.79; H149 7.49 3.20 19.62"}, "notes_on_the_results": {"doubts": ["The prepared surface is metastable. In r²SCAN+rVV10 the step before also gave a product 0.93 eV lower, in which a further proton or ligand had moved."]}, "run_times": ["search for the lowest product with the learned potential PET-MAD and D3(BJ), 2 runs (149 to 162 atoms): 1,005 to 1,137 s each on 16 vCPUs (AMD EPYC).", "first guesses at the step's saddles with the learned potential PET-MAD and D3(BJ), 2 runs (149 to 162 atoms): 604 to 965 s each on 16 vCPUs (AMD EPYC, Intel Xeon).", "relaxations with a learned potential, and not DFT, 3 runs (133 to 149 atoms): 39 to 91 s each on one shared H100.", "checks of the proposed structures with the learned potential PET-MAD and D3(BJ), 3 runs (149 to 162 atoms): 111 to 723 s each on 8 vCPUs (AMD EPYC, Intel Xeon).", "r²SCAN+rVV10 relaxation in our DFT code, with the learned potential PET-MAD choosing the steps, 16 runs (102 to 149 atoms): 52 to 536 s each on 16 vCPUs (AMD EPYC, Intel Xeon).", "r²SCAN+rVV10 single point in our DFT code, with a search for lower electronic states, 19 runs (102 to 149 atoms): 96 to 388 s each on 16 vCPUs (AMD EPYC, AMD EPYC 9755, Intel Xeon, Intel Xeon 6975P-C, Intel Xeon Platinum 8259CL).", "r²SCAN+rVV10 relaxation of a molecule in our DFT code, with the learned potential PET-MAD choosing the steps (60 atoms): 102 s on 16 vCPUs (AMD EPYC).", "r²SCAN+rVV10 single point of a molecule in our DFT code, with a search for lower electronic states (60 atoms): 69 s on 16 vCPUs (AMD EPYC).", "search for the step's paths with the learned potential PET-MAD and D3(BJ) (149 atoms): 8,132 s on 16 vCPUs (AMD EPYC).", "searches for saddles and their ends with a learned potential, and not DFT, 3 runs (149 atoms): 47 to 405 s each on one shared H100.", "turning groups about their bonds, with no energies: 4 s on 4 vCPUs (AMD EPYC).", "r²SCAN+rVV10 relaxation of a molecule in our DFT code, with the learned potential PET-MAD choosing the steps, 3 runs (3 to 16 atoms): 12 to 36 s each on 8 vCPUs (AMD EPYC).", "r²SCAN+rVV10 single point of a molecule in our DFT code, with a search for lower electronic states, 3 runs (3 to 16 atoms): 15 to 57 s each on 8 vCPUs (AMD EPYC, Intel Xeon).", "r²SCAN+rVV10 search for saddles and their ends in our DFT code, with the learned potential PET-MAD choosing the steps (149 atoms): 1,563 s on 16 vCPUs (AMD EPYC).", "rev-vdW-DF2 single point of a molecule in our DFT code, with a search for lower electronic states, 2 runs (3 to 16 atoms): 11 to 18 s each on 8 vCPUs (AMD EPYC).", "RPBE single point of a molecule in our DFT code, with a search for lower electronic states, 2 runs (3 to 16 atoms): 6 to 81 s each on 8 vCPUs (AMD EPYC, Intel Xeon).", "HSE06-D3(BJ) single point of a molecule in our DFT code, with a search for lower electronic states, 2 runs (3 to 16 atoms): 12 to 202 s each on 8 vCPUs (AMD EPYC, Intel Xeon).", "ωB97M-V single point of a molecule in our DFT code, with a search for lower electronic states, 2 runs (3 to 16 atoms): 34 to 61 s each on 8 vCPUs (AMD EPYC).", "rev-vdW-DF2 single point in our DFT code, with a search for lower electronic states (146 atoms): 104 s on 16 vCPUs (AMD EPYC 9755).", "RPBE single point in our DFT code, with a search for lower electronic states (146 atoms): 115 s on 16 vCPUs (Intel Xeon Platinum 8488C).", "HSE06-D3(BJ) single point in our DFT code, with a search for lower electronic states (146 atoms): 22 s on one H100.", "ωB97M-V single point in our DFT code, with a search for lower electronic states (146 atoms): 48 s on one H100.", "rev-vdW-DF2 single points on 4 structures in our DFT code, with a search for lower electronic states (149 atoms): 364 s on 16 vCPUs (Intel Xeon).", "RPBE single points on 4 structures in our DFT code, with a search for lower electronic states (149 atoms): 346 s on 16 vCPUs (Intel Xeon Platinum 8488C).", "HSE06-D3(BJ) single points on 4 structures in our DFT code, with a search for lower electronic states (149 atoms): 105 s on one H100.", "ωB97M-V single points on 4 structures in our DFT code, with a search for lower electronic states (149 atoms): 240 s on one H100.", "r²SCAN+rVV10 force constants by finite differences in our DFT code, 5 runs (133 to 149 atoms): 1,037 to 3,592 s each on 16 vCPUs (AMD EPYC 9755, Intel Xeon, Intel Xeon Platinum 8488C).", "r²SCAN+rVV10 force constants by finite differences in our DFT code, 2 runs (3 to 16 atoms): 35 to 168 s each on 8 vCPUs (AMD EPYC)."]}